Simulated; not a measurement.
{"formula": "Li2B6O9F2", "space_group": "Cc", "property": "electric field gradients and quadrupole couplings", "method": {"name": "r²SCAN", "program": "dft", "known_error": "In our tests on 74 crystals, 83 quadrupole couplings of various elements lay typically 10% from the measured ones, and within 25% four times in five, though small ones can be far off."}, "notes": ["The gradients are for atoms at rest. Vzz is the tensor's principal value of largest size. A coupling is the size of eQVzz/h, for the isotope's tabulated quadrupole moment Q (Stone, IAEA, INDC(NDS)-0833, 2021). A site's number counts its element's sites in the structure's order.", "The remaining notes are on the crystal's structure and ground state.", "The gap in r²SCAN is typically 20 to 30% too narrow, by our tests."], "caution": "Some of these results are doubtful; see the notes after them.", "values": {"sites": {"Li1": {"Vzz_1e21_V_per_m2": -0.118, "asymmetry": 0.88, "isotope": "7Li", "quadrupole_coupling_size_MHz": 0.114, "highest_NQR_line_MHz": 0.064}, "Li2": {"Vzz_1e21_V_per_m2": 0.087, "asymmetry": 0.75, "isotope": "7Li", "quadrupole_coupling_size_MHz": 0.084, "highest_NQR_line_MHz": 0.046}, "B1": {"Vzz_1e21_V_per_m2": -0.44, "asymmetry": 0.82, "Vzz_axis": "at 83° to its shortest bond (to F)", "isotope": "11B", "quadrupole_coupling_size_MHz": 0.435, "highest_NQR_line_MHz": 0.24}, "B2": {"Vzz_1e21_V_per_m2": -0.25, "asymmetry": 0.95, "Vzz_axis": "at 36° to its shortest bond (to O)", "isotope": "11B", "quadrupole_coupling_size_MHz": 0.247, "highest_NQR_line_MHz": 0.141}, "B3": {"Vzz_1e21_V_per_m2": 2.56, "asymmetry": 0.19, "Vzz_axis": "at 88° to its shortest bond (to O)", "isotope": "11B", "quadrupole_coupling_size_MHz": 2.52, "highest_NQR_line_MHz": 1.27}, "B4": {"Vzz_1e21_V_per_m2": 2.55, "asymmetry": 0.15, "Vzz_axis": "at 89° to its shortest bond (to O)", "isotope": "11B", "quadrupole_coupling_size_MHz": 2.5, "highest_NQR_line_MHz": 1.25}, "B5": {"Vzz_1e21_V_per_m2": 2.44, "asymmetry": 0.35, "Vzz_axis": "at 89° to its shortest bond (to O)", "isotope": "11B", "quadrupole_coupling_size_MHz": 2.4, "highest_NQR_line_MHz": 1.22}, "B6": {"Vzz_1e21_V_per_m2": 2.63, "asymmetry": 0.05, "Vzz_axis": "at 88° to its shortest bond (to O)", "isotope": "11B", "quadrupole_coupling_size_MHz": 2.58, "highest_NQR_line_MHz": 1.29}, "O1": {"Vzz_1e21_V_per_m2": 7.42, "asymmetry": 0.23, "isotope": "17O", "quadrupole_coupling_size_MHz": 4.6, "highest_NQR_line_MHz": 1.36}, "O2": {"Vzz_1e21_V_per_m2": 7.85, "asymmetry": 0.57, "isotope": "17O", "quadrupole_coupling_size_MHz": 4.86, "highest_NQR_line_MHz": 1.38}, "O3": {"Vzz_1e21_V_per_m2": 9.81, "asymmetry": 0.36, "isotope": "17O", "quadrupole_coupling_size_MHz": 6.08, "highest_NQR_line_MHz": 1.78}, "O4": {"Vzz_1e21_V_per_m2": 8.55, "asymmetry": 0.23, "isotope": "17O", "quadrupole_coupling_size_MHz": 5.29, "highest_NQR_line_MHz": 1.57}, "O5": {"Vzz_1e21_V_per_m2": 7.63, "asymmetry": 0.17, "isotope": "17O", "quadrupole_coupling_size_MHz": 4.72, "highest_NQR_line_MHz": 1.41}, "O6": {"Vzz_1e21_V_per_m2": 8.45, "asymmetry": 0.22, "isotope": "17O", "quadrupole_coupling_size_MHz": 5.23, "highest_NQR_line_MHz": 1.55}, "O7": {"Vzz_1e21_V_per_m2": 8.1, "asymmetry": 0.56, "isotope": "17O", "quadrupole_coupling_size_MHz": 5.01, "highest_NQR_line_MHz": 1.43}, "O8": {"Vzz_1e21_V_per_m2": 8.13, "asymmetry": 0.22, "isotope": "17O", "quadrupole_coupling_size_MHz": 5.03, "highest_NQR_line_MHz": 1.49}, "O9": {"Vzz_1e21_V_per_m2": 9.05, "asymmetry": 0.51, "isotope": "17O", "quadrupole_coupling_size_MHz": 5.6, "highest_NQR_line_MHz": 1.61}, "F1": {"Vzz_1e21_V_per_m2": 14.9, "asymmetry": 0.02}, "F2": {"Vzz_1e21_V_per_m2": 14.9, "asymmetry": 0.02}}}, "structure": {"cell": {"a": 4.817, "b": 16.19, "c": 10.027, "beta": 91.91}, "sites": [["Li", "4a", 0, 0.036, 0], ["Li", "4a", 0.0807, 0.2545, 0.17], ["B", "4a", -0.007, 0.0951, 0.707], ["B", "4a", 0.039, 0.3683, 0.6027], ["B", "4a", 0.2295, 0.2573, 0.4608], ["B", "4a", 0.245, 0.4663, 0.765], ["B", "4a", 0.3429, 0.1634, 0.8754], ["B", "4a", 0.4835, 0.148, 0.3419], ["O", "4a", 0.0235, 0.269, 0.3651], ["O", "4a", 0.1549, 0.4178, 0.868], ["O", "4a", 0.1813, 0.153, 0.7664], ["O", "4a", 0.192, 0.4442, 0.6355], ["O", "4a", 0.2514, 0.3057, 0.5701], ["O", "4a", 0.342, 0.1174, 0.9892], ["O", "4a", 0.3822, 0.1636, 0.2157], ["O", "4a", 0.3951, 0.4656, 0.3027], ["O", "4a", 0.4248, 0.1974, 0.4483], ["F", "4a", 0.1241, 0.054, 0.6004], ["F", "4a", 0.2654, 0.3597, 0.1516]], "relaxed_in": "r²SCAN", "starting_structure": "a calculated one from the Materials Project"}, "ground_state": {"method": "r²SCAN", "program": "dft", "energy_above_hull_meV_per_atom": 0, "magnetic_order": "none"}, "notes_on_the_results": {"notes": ["By Löwdin's projections, B3's p orbital along the axis of Vzz holds 0.51 electrons, and the two across it 0.62 each on average; B4's p orbital along the axis of Vzz holds 0.51 electrons, and the two across it 0.61 each on average; B6's p orbital along the axis of Vzz holds 0.49 electrons, and the two across it 0.61 each on average. These counts move charge from anions to cations, so they compare only between sites with like neighbours, and to about 0.03 electron. In our tests an imbalance of under 0.2 electron followed the gradient poorly.", "Where the asymmetry is near 1, Vzz's sign and axis say little."]}, "run_times": {"this_property": ["r²SCAN single point with electric field gradients (38 atoms, 108 k-points): 18 s on 16 vCPUs (AMD EPYC).", "r²SCAN single point (38 atoms, 108 k-points): 24 s on 16 vCPUs (AMD EPYC).", "Together these used 11 vCPU-minutes."]}}